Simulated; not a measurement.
{"material": "Hf₂Au on GaP(110)", "family": "metallic compounds on III–V and II–VI semiconductors", "design": {"semiconductor": "GaP", "face": "(110)", "contact": "Hf2Au"}, "name": "Hf₂Au on GaP(110)", "semiconductor": "GaP", "semiconductor_face": "(110)", "contact": "Hf2Au", "contact_structure": "relaxed from COD 1510176", "contact_space_group": "I4/mmm", "spin": "none, so any magnetic order is left out", "terminating_element": null, "segregated_element": null, "method": "Periodic cells of alternating semiconductor and contact, each with two interfaces and its own orientation of the contact, which takes the strain. The learned potential PET-MAD chose each cell's endings and arrangement. Our DFT code then relaxed all but the semiconductor's middle in r²SCAN (PAW, 480 eV). A barrier joins r²SCAN's Fermi level to the bulk's HSE06 band edges through the electrostatic potential in that middle, with spin–orbit coupling in the valence edge. It and the interface energy are means of the cell's two interfaces. The interface energy is against the bulk semiconductor and the strained contact, whose strain energy is the learned potential's, at the chemical potentials given, which are in the middle of any range that is left free, and against the pure element for any added atoms. That with no reservoir has each cell at the potentials that favour it least, of those that the two crystals allow. A relaxation has settled once its forces are under 0.12 eV/Å and the next step promises under 0.03 eV, or once they are under 0.35 eV/Å and two steps have gained under 0.03 eV.", "check_against_measurements": {"summary": "This method failed its comparison with measurements on such contacts. Against 47 published barriers of cleanly laid contacts on III–V crystals, nearly all pure metals and two on an antimony-covered face, it was 0.30 eV off (root mean square), and 0.19 eV too low on average. The difference between two contacts on one crystal was 0.22 eV off, which is worse than the 0.17 eV of predicting none, though the difference between two semiconductors under one metal did beat that. These compounds, the ordered alloys and interface energies are unchecked. So these values are this method's, and aren't known to be a real contact's.", "properties": {}}, "notes": ["every interface is clean and at 0 K; the search lets the outer 3 to 4 Å of each crystal mix, which for a reactive metal can take up most or all of the contact, as that may be only 11 Å thick", "the search is short and can miss the lowest arrangement, and the barriers have no image lowering or band bending", "the k-mesh is shifted to leave out the zone's centre, so states at a band's very edge aren't sampled; a negative barrier means that the Fermi level lies in the band, and its size is rough", "VASP supplied the band edges' small steps from the k-mesh to the true extrema, and the spin–orbit shift"], "caution": "Some of these results are doubtful; see the notes after them.", "electron_barrier_eV": 1.21, "hole_barrier_eV": 1.02, "hse06_band_gap_eV": 2.23, "interface_energy_J_per_m2": -0.21, "interface_energy_with_no_reservoir_J_per_m2": 0.45, "values_are": "means over the cells", "cells_without_a_result": 0, "barrier_standard_error_eV": 0.14, "barrier_standard_error_is": "from the 0.14 eV by which such a contact's cells usually scatter", "chemical_potentials_against_the_elements_eV": {"Ga": -0.53, "P": -0.53, "Hf": -0.35, "Au": -0.69}, "cells": [{"contact_face": "(001)", "contact_strains_percent": [3.4, -2.5], "area_angstrom2": 63.0, "formula": "Au12Ga36Hf30P42", "electron_barrier_eV": 1.21, "hole_barrier_eV": 1.02, "interface_energy_J_per_m2": -0.21, "k_mesh": [4, 4, 1], "largest_force_eV_per_angstrom": 0.05, "relaxation_settled": true, "thickest_mixed_layer_angstrom": 1.9, "contact_atoms": 42, "contact_atoms_over_3.6_angstrom_from_the_semiconductors": 19, "structure_from_the_learned_potential": {"lattice_angstrom": [[3.854, 5.45, 0.0], [-7.707, 5.45, 0.0], [1.772, 2.937, 38.398]], "species": ["Au", "Au", "Au", "Au", "Au", "Au", "Hf", "Hf", "Hf", "Hf", "Hf", "Hf", "P", "P", "P", "P", "Hf", "P", "P", "Ga", "Ga", "Ga", "Ga", "Ga", "Ga", "P", "P", "P", "Ga", "P", "Ga", "P", "Ga", "P", "Ga", "P", "Ga", "P", "Ga", "P", "Ga", "P", "Ga", "P", "Ga", "P", "Ga", "P", "Ga", "P", "Ga", "P", "Ga", "P", "Ga", "P", "Ga", "P", "Ga", "P", "Ga", "P", "Ga", "P", "Ga", "P", "Ga", "P", "Ga", "P", "P", "P", "P", "Ga", "Ga", "Ga", "Ga", "Ga", "Ga", "P", "P", "P", "Ga", "P", "P", "Ga", "Ga", "Hf", "P", "P", "Hf", "Hf", "Hf", "Hf", "P", "P", "Hf", "Hf", "Hf", "Hf", "Hf", "Hf", "Au", "Au", "Au", "Au", "Au", "Au", "Hf", "Hf", "Hf", "Hf", "Hf", "Hf", "Hf", "Hf", "Hf", "Hf", "Hf", "Hf"], "cartesian_positions_angstrom": [[-3.9, 9.553, -14.972], [-1.354, 7.77, -15.003], [-3.334, 5.371, -14.659], [1.213, 6.155, -14.737], [-0.633, 3.03, -14.514], [-5.647, 7.213, -14.233], [-5.619, 4.399, -13.18], [-1.036, 5.649, -12.965], [2.031, 4.366, -12.802], [-2.454, 2.426, -12.26], [0.538, 1.348, -11.863], [-3.95, 7.171, -11.84], [-1.251, 7.754, -11.635], [-3.273, 4.774, -12.025], [-0.126, 3.77, -11.531], [-3.599, 9.699, -11.277], [-4.947, 4.404, -10.127], [1.8, 6.834, -9.827], [-5.666, 6.866, -9.698], [-2.191, 6.643, -9.631], [-0.095, 5.313, -9.613], [3.764, 5.62, -9.331], [-1.964, 2.701, -7.786], [-5.737, 8.155, -7.703], [-1.89, 8.18, -7.677], [-3.811, 4.157, -7.795], [-3.843, 9.578, -7.574], [0.022, 3.988, -7.696], [-3.843, 5.434, -5.797], [-1.916, 6.803, -5.783], [-7.727, 5.517, -5.696], [-5.756, 6.802, -5.775], [0.004, 5.413, -5.797], [-1.96, 1.374, -5.812], [-1.927, 8.175, -3.854], [-3.854, 4.088, -3.854], [-5.781, 8.175, -3.854], [-3.854, 9.538, -3.854], [-1.927, 2.725, -3.854], [0.0, 4.088, -3.854], [-3.854, 5.45, -1.927], [-1.927, 6.812, -1.927], [-7.708, 5.45, -1.927], [-5.781, 6.812, -1.927], [0.0, 5.45, -1.927], [-1.927, 1.362, -1.927], [-1.927, 8.175, 0.0], [-3.854, 4.088, 0.0], [-5.781, 8.175, 0.0], [-3.854, 9.538, 0.0], [-1.927, 2.725, 0.0], [0.0, 4.088, 0.0], [-3.854, 5.45, 1.927], [-1.927, 6.812, 1.927], [-7.708, 5.45, 1.927], [-5.781, 6.812, 1.927], [0.0, 5.45, 1.927], [-1.927, 1.362, 1.927], [-1.927, 8.175, 3.854], [-3.854, 4.088, 3.854], [-5.781, 8.175, 3.854], [-3.854, 9.538, 3.854], [-1.927, 2.725, 3.854], [0.0, 4.088, 3.854], [-3.868, 5.444, 5.776], [-1.935, 6.79, 5.763], [-7.709, 5.44, 5.789], [-5.791, 6.811, 5.789], [0.006, 5.456, 5.78], [-1.92, 1.366, 5.779], [-3.883, 4.078, 7.694], [-3.853, 9.496, 7.707], [0.007, 4.125, 7.729], [-1.921, 2.778, 7.668], [-5.8, 8.175, 7.726], [-1.941, 8.089, 7.714], [-3.864, 10.917, 9.576], [-0.017, 5.516, 9.648], [-4.006, 5.312, 9.736], [1.95, 6.879, 9.61], [-5.819, 6.849, 9.677], [-1.992, 6.803, 9.721], [-1.364, 8.812, 10.976], [-3.604, 9.639, 11.672], [0.087, 4.316, 11.703], [-1.574, 2.551, 11.698], [-6.073, 7.769, 11.896], [2.238, 5.337, 12.909], [-3.429, 5.308, 13.217], [-1.433, 7.988, 13.264], [-5.942, 5.092, 13.789], [-3.971, 7.773, 13.827], [-0.954, 5.569, 13.944], [-2.921, 2.881, 14.104], [-0.486, 1.237, 14.768], [1.452, 3.901, 14.831], [-3.464, 5.364, 15.927], [-1.543, 8.1, 15.97], [-4.043, 9.881, 16.17], [1.151, 6.16, 16.189], [-6.0, 7.127, 16.169], [-0.782, 3.45, 16.178], [-3.112, 3.127, 17.832], [-0.501, 1.314, 18.174], [-5.565, 4.905, 18.048], [-1.252, 5.788, 17.815], [1.352, 3.893, 18.15], [-3.733, 7.505, 17.991], [-0.865, 3.559, 19.949], [-5.955, 7.128, 19.898], [-3.341, 5.296, 19.903], [1.041, 6.238, 19.8], [-4.047, 9.845, 19.763], [-1.439, 8.009, 19.758], [-3.08, 2.936, 21.911], [-0.569, 1.164, 21.855], [-5.706, 4.794, 21.779], [-1.103, 5.902, 21.974], [1.486, 3.982, 21.902], [-3.684, 7.672, 21.81]]}, "structure_relaxed_in_r2scan": {"lattice_angstrom": [[3.854, 5.45, 0.0], [-7.707, 5.45, 0.0], [1.709, 2.849, 38.381]], "species": ["Au", "Au", "Au", "Au", "Au", "Au", "Hf", "Hf", "Hf", "Hf", "Hf", "Hf", "P", "P", "P", "P", "Hf", "P", "P", "Ga", "Ga", "Ga", "Ga", "Ga", "Ga", "P", "P", "P", "Ga", "P", "Ga", "P", "Ga", "P", "Ga", "P", "Ga", "P", "Ga", "P", "Ga", "P", "Ga", "P", "Ga", "P", "Ga", "P", "Ga", "P", "Ga", "P", "Ga", "P", "Ga", "P", "Ga", "P", "Ga", "P", "Ga", "P", "Ga", "P", "Ga", "P", "Ga", "P", "Ga", "P", "P", "P", "P", "Ga", "Ga", "Ga", "Ga", "Ga", "Ga", "P", "P", "P", "Ga", "P", "P", "Ga", "Ga", "Hf", "P", "P", "Hf", "Hf", "Hf", "Hf", "P", "P", "Hf", "Hf", "Hf", "Hf", "Hf", "Hf", "Au", "Au", "Au", "Au", "Au", "Au", "Hf", "Hf", "Hf", "Hf", "Hf", "Hf", "Hf", "Hf", "Hf", "Hf", "Hf", "Hf"], "cartesian_positions_angstrom": [[-3.799, 9.639, -15.017], [-1.264, 7.857, -15.008], [-3.252, 5.486, -14.637], [1.257, 6.276, -14.691], [-0.531, 3.002, -14.463], [-5.56, 7.219, -14.192], [-5.529, 4.404, -13.166], [-0.999, 5.774, -12.94], [2.013, 4.338, -12.922], [-2.428, 2.453, -12.23], [0.536, 1.369, -11.922], [-3.963, 7.183, -11.842], [-1.265, 7.815, -11.519], [-3.179, 4.8, -12.028], [-0.105, 3.793, -11.617], [-3.64, 9.75, -11.388], [-4.806, 4.51, -10.106], [1.777, 6.825, -9.809], [-5.756, 6.887, -9.724], [-2.274, 6.55, -9.609], [-0.114, 5.333, -9.639], [3.72, 5.569, -9.375], [-1.985, 2.663, -7.79], [-5.774, 8.164, -7.712], [-1.927, 8.125, -7.715], [-3.844, 4.119, -7.749], [-3.854, 9.549, -7.6], [-0.021, 3.993, -7.709], [-3.854, 5.445, -5.787], [-1.925, 6.805, -5.768], [-7.733, 5.491, -5.726], [-5.774, 6.805, -5.784], [-0.012, 5.415, -5.803], [-1.962, 1.364, -5.8], [-1.927, 8.175, -3.854], [-3.854, 4.088, -3.854], [-5.781, 8.175, -3.854], [-3.854, 9.538, -3.854], [-1.927, 2.725, -3.854], [0.0, 4.088, -3.854], [-3.854, 5.45, -1.927], [-1.927, 6.812, -1.927], [-7.708, 5.45, -1.927], [-5.781, 6.812, -1.927], [0.0, 5.45, -1.927], [-1.927, 1.362, -1.927], [-1.927, 8.175, 0.0], [-3.854, 4.088, 0.0], [-5.781, 8.175, 0.0], [-3.854, 9.538, 0.0], [-1.927, 2.725, 0.0], [0.0, 4.088, 0.0], [-3.854, 5.45, 1.927], [-1.927, 6.812, 1.927], [-7.708, 5.45, 1.927], [-5.781, 6.812, 1.927], [0.0, 5.45, 1.927], [-1.927, 1.362, 1.927], [-1.927, 8.175, 3.854], [-3.854, 4.088, 3.854], [-5.781, 8.175, 3.854], [-3.854, 9.538, 3.854], [-1.927, 2.725, 3.854], [0.0, 4.088, 3.854], [-3.864, 5.449, 5.776], [-1.932, 6.805, 5.773], [-7.703, 5.445, 5.788], [-5.785, 6.823, 5.793], [0.008, 5.465, 5.775], [-1.914, 1.376, 5.786], [-3.873, 4.098, 7.694], [-3.844, 9.513, 7.712], [0.018, 4.141, 7.724], [-1.917, 2.793, 7.68], [-5.791, 8.191, 7.725], [-1.923, 8.11, 7.731], [-3.862, 10.943, 9.579], [0.006, 5.546, 9.636], [-3.97, 5.328, 9.755], [1.96, 6.918, 9.643], [-5.8, 6.853, 9.67], [-1.967, 6.831, 9.75], [-1.31, 8.838, 11.054], [-3.611, 9.693, 11.672], [0.12, 4.281, 11.653], [-1.604, 2.603, 11.744], [-6.075, 7.754, 11.884], [2.187, 5.352, 12.894], [-3.437, 5.258, 13.22], [-1.446, 7.936, 13.315], [-5.936, 5.041, 13.768], [-3.972, 7.728, 13.77], [-0.977, 5.51, 13.911], [-2.935, 2.835, 14.14], [-0.522, 1.222, 14.768], [1.451, 3.882, 14.811], [-3.502, 5.393, 15.946], [-1.572, 8.073, 16.02], [-4.058, 9.865, 16.155], [1.127, 6.12, 16.208], [-6.001, 7.123, 16.149], [-0.75, 3.421, 16.191], [-3.109, 3.12, 17.687], [-0.486, 1.312, 18.188], [-5.542, 4.899, 18.025], [-1.295, 5.738, 17.791], [1.353, 3.883, 18.154], [-3.78, 7.461, 18.057], [-0.876, 3.536, 19.908], [-5.965, 7.104, 19.862], [-3.36, 5.254, 19.875], [1.05, 6.237, 19.759], [-4.036, 9.844, 19.693], [-1.434, 7.996, 19.716], [-3.098, 2.916, 21.938], [-0.578, 1.139, 21.866], [-5.71, 4.775, 21.804], [-1.088, 5.886, 21.976], [1.474, 3.985, 21.886], [-3.669, 7.663, 21.796]]}}], "notes_on_the_results": {"notes": ["in cell 1 the two interfaces together are rich in the semiconductor's anions, as the search could choose among a face's endings and add atoms; a real contact with fewer to draw on could have another barrier", "in its cell the two crystals have mixed, so the interface isn't abrupt: the barrier there is that of the mixed layer found, and not of the contact's own crystal and face, and the interface energy includes the heat of that reaction, as far as this thin cell and short search let it go", "the search could add or remove atoms at the chemical potentials given, as if from a reservoir, and the interface energy includes what that gained; had the two crystals been their only source, with pure elements left over, the same cells would give 0.45 J/m², or less if those elements reacted in turn"]}, "run_times": ["structure search with the learned potential PET-MAD, 2 runs (120 to 164 atoms): 836 to 1,025 s each on 16 vCPUs (AMD EPYC).", "r²SCAN relaxation in our DFT code (120 atoms): 145 s on 16 vCPUs (AMD EPYC).", "r²SCAN single point in our DFT code (120 atoms): 1,222 s on 16 vCPUs (AMD EPYC)."]}